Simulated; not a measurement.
{"formula": "AgAuTe4", "space_group": "P2/c", "property": "the elastic constants, and the bulk, shear and Young's moduli", "method": {"name": "small strains, starting from the crystal as relaxed in AM05", "program": "VASP 6.6.1", "run_in": "AM05", "as_run": ["VASP strained the relaxed crystal, in AM05."], "by_quantity": ["bulk modulus: AM05, Hill's mean"], "in_general": "The cell is strained slightly along each independent direction, its atoms are relaxed, and the elastic constants are read from the stresses, in the ground state's own method and magnetic order. The moduli are Hill's means for a dense polycrystal at 0 K. They say how a perfect crystal gives at first, and nothing of when it yields or breaks. Our DFT code, VASP or ABINIT gives the forces and stresses, and our own scripts fit the constants to them. Outside our DFT code they also relax the atoms, and they correct VASP's stress for its cutoff."}, "notes": ["VASP strained the relaxed crystal, in AM05."], "values": {"bulk_modulus_in_GPa": 33, "shear_modulus_in_GPa": 22, "Young's_modulus_in_GPa": 53}, "structure": {"cell": {"a": 8.865, "b": 4.417, "c": 10.108, "beta": 124.17}, "sites": [["Ag", "2e", 0, 0.014, 0.25], ["Au", "2b", 0.5, 0.5, 0], ["Te", "4g", 0.1985, 0.4753, 0.2037], ["Te", "4g", 0.3095, 0.0851, 0.0474]], "relaxed_in": "AM05", "starting_structure": "a measured one from the Crystallography Open Database"}, "notes_on_the_results": {"notes": ["Elastic constants in GPa (atoms relaxed under strains of about 2%, x along a and y in the plane of a and b): C₁₁ = 62.3, C₁₂ = 24.8, C₁₃ = 20.0, C₂₂ = 42.3, C₂₃ = 15.3, C₃₃ = 87.1, C₄₄ = 17.7, C₅₅ = 26.3, C₆₆ = 30.5, C₁₅ = −5.5, C₂₅ = −6.1, C₃₅ = 9.1, C₄₆ = −6.6.", "A polycrystal, by Hill's mean: bulk modulus 33.3 GPa, shear modulus 21.7 GPa, Young's modulus 53.4 GPa, Poisson's ratio 0.23."]}, "run_times": {"this_calculation": ["The learned potential PET-OMat, finite-difference Hessian to precondition DFT's relaxation, 8 runs (12 atoms): 10 to 12 s each on 4 vCPUs (AMD EPYC), summing to 89 s.", "VASP, AM05 relaxation in a fixed cell for the elastic constants, 8 runs (12 atoms, 637 k-points): from 19 min (3 steps) to 57 min (4 steps) on 16 vCPUs, summing to 5.2 h.", "Together these used 83 vCPU-hours."]}}